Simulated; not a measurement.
{"formula": "NaSbO3", "space_group": "Fd-3m", "property": "infrared spectrum", "method": {"name": "r²SCAN, from the harmonic vibrations at Γ and the Born charges", "program": "dft", "known_error": "In our tests of r²SCAN on 200 measured infrared and Raman lines of 41 crystals, half of the frequencies were within 1.6% and nine in ten within 7%, soft ones worst, but no intensity was compared with a measurement."}, "notes": ["By symmetry, the optical modes are A1g + Eg + 3T2g, seen in Raman spectra alone; 6T1u, seen in infrared spectra alone; and 3A2u + 3Eu + 2T1g + 4T2u, seen in neither.", "Only a few kinds of bond are examined in naming a mode's motion, so it may also stretch others.", "The lines are at their harmonic, transverse frequencies. Stability away from Γ wasn't calculated. Intensities are areas, averaged over directions and for a mole of the formula as it's written. A relative one has the largest as 100, and is null where symmetry forbids the line. Only the main shares of the kinetic energy are given.", "The values leave out spin–orbit coupling.", "The remaining notes are on the crystal's structure and ground state.", "A real form can lie above another if it is made at high pressure or temperature. DFT can also misrank two forms, as r²SCAN puts rutile above anatase, and hcp Co above bcc.", "The gap in r²SCAN is typically 20 to 30% too narrow, by our tests."], "caution": "The crystal's structure or ground state is in some doubt; see the notes after the results.", "structure": {"origin_choice": 2, "cell": {"a": 10.261}, "sites": [["Na", "16c", 0, 0, 0], ["Sb", "16d", 0.5, 0.5, 0.5], ["O", "48f", 0.4236, 0.125, 0.125]], "relaxed_in": "r²SCAN", "starting_structure": "a calculated one from the Materials Project"}, "values": {"infrared_active_lines": 6, "strongest_line_cm-1": 694, "its_intensity_km_per_mol": 1428, "total_intensity_km_per_mol": 3194, "highest_polar_longitudinal_frequency_cm-1": 798, "lines": [{"frequency_cm-1": 118, "symmetry": "T2u", "relative_intensity": null, "raman_active": false, "kinetic_energy": "Na 93%"}, {"frequency_cm-1": 120, "symmetry": "Eu", "relative_intensity": null, "raman_active": false, "kinetic_energy": "Na 55%, Sb 31%"}, {"frequency_cm-1": 122, "symmetry": "T1u", "relative_intensity": 5, "raman_active": false, "kinetic_energy": "Na 88%"}, {"frequency_cm-1": 157, "symmetry": "T1u", "relative_intensity": 6, "raman_active": false, "kinetic_energy": "Na 92%"}, {"frequency_cm-1": 159, "symmetry": "T2u", "relative_intensity": null, "raman_active": false, "kinetic_energy": "Sb 80%"}, {"frequency_cm-1": 178, "symmetry": "Eu", "relative_intensity": null, "raman_active": false, "kinetic_energy": "Na 44%, O 29%, Sb 27%"}, {"frequency_cm-1": 198, "symmetry": "T1g", "relative_intensity": null, "raman_active": false, "kinetic_energy": "O 100%"}, {"frequency_cm-1": 217, "symmetry": "A2u", "relative_intensity": null, "raman_active": false, "kinetic_energy": "Na 99%"}, {"frequency_cm-1": 224, "symmetry": "T1u", "relative_intensity": 38, "raman_active": false, "kinetic_energy": "Sb 65%, O 32%"}, {"frequency_cm-1": 274, "symmetry": "T2u", "relative_intensity": null, "raman_active": false, "kinetic_energy": "O 92%"}, {"frequency_cm-1": 278, "symmetry": "T2g", "relative_intensity": null, "raman_active": true, "kinetic_energy": "O 100%"}, {"frequency_cm-1": 327, "symmetry": "T1u", "relative_intensity": 0, "raman_active": false, "kinetic_energy": "O 90%"}, {"frequency_cm-1": 340, "symmetry": "A2u", "relative_intensity": null, "raman_active": false, "kinetic_energy": "Sb 99%"}, {"frequency_cm-1": 344, "symmetry": "Eg", "relative_intensity": null, "raman_active": true, "kinetic_energy": "O 100%"}, {"frequency_cm-1": 441, "symmetry": "T1u", "relative_intensity": 75, "raman_active": false, "kinetic_energy": "O 55%, Sb 44%", "motion": "stretches Sb–O"}, {"frequency_cm-1": 448, "symmetry": "T2g", "relative_intensity": null, "raman_active": true, "kinetic_energy": "O 100%"}, {"frequency_cm-1": 468, "symmetry": "A2u", "relative_intensity": null, "raman_active": false, "kinetic_energy": "O 99%"}, {"frequency_cm-1": 476, "symmetry": "Eu", "relative_intensity": null, "raman_active": false, "kinetic_energy": "O 57%, Sb 42%", "motion": "stretches Sb–O"}, {"frequency_cm-1": 490, "symmetry": "A1g", "relative_intensity": null, "raman_active": true, "kinetic_energy": "O 100%"}, {"frequency_cm-1": 613, "symmetry": "T1g", "relative_intensity": null, "raman_active": false, "kinetic_energy": "O 100%", "motion": "stretches Sb–O"}, {"frequency_cm-1": 694, "symmetry": "T1u", "relative_intensity": 100, "raman_active": false, "kinetic_energy": "O 94%", "motion": "stretches Sb–O"}, {"frequency_cm-1": 763, "symmetry": "T2u", "relative_intensity": null, "raman_active": false, "kinetic_energy": "O 95%", "motion": "stretches Sb–O"}, {"frequency_cm-1": 822, "symmetry": "T2g", "relative_intensity": null, "raman_active": true, "kinetic_energy": "O 100%", "motion": "stretches Sb–O"}]}, "ground_state": {"method": "r²SCAN", "program": "dft", "energy_above_hull_meV_per_atom": 40, "magnetic_order": "none"}, "notes_on_the_results": {"notes": ["The Born charges, as means over directions and each element's atoms, are 1.13 for Na, 4.75 for Sb and −1.96 for O. A line's dipole needn't follow from the mean Born charges, since their principal values run from 0.76 to 1.32 for Na and from −3.08 to −1.18 for O. A flat surface's strongest phonon polariton, at which the permittivity is −1, lies at 770 cm⁻¹.", "The remaining notes are on the crystal's structure and ground state.", "The crystal lies 40 meV per atom above another structure of this formula, a measured one (COD 9005220) in space group R-3."]}, "run_times": {"this_property": ["r²SCAN DFPT Γ-point phonons, permittivity and Born charges with their ground state (20 atoms, 4×4×4 k-mesh, further k-points of its own for the field's response): 40 s on 16 vCPUs (Intel Xeon)."]}}